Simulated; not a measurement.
{"formula": "NaMnF3", "space_group": "Pnma", "property": "the elastic constants, and the bulk, shear and Young's moduli", "method": {"name": "small strains, starting from the crystal as relaxed in rev-vdW-DF2", "program": "VASP 6.6.1", "run_in": "rev-vdW-DF2", "as_run": ["VASP strained the relaxed crystal, in rev-vdW-DF2."], "in_general": "The cell is strained slightly along each independent direction, its atoms are relaxed, and the elastic constants are read from the stresses, in the ground state's own method and magnetic order. The moduli are Hill's means for a dense polycrystal at 0 K. They say how a perfect crystal gives at first, and nothing of when it yields or breaks. Our DFT code, VASP or ABINIT gives the forces and stresses, and our own scripts fit the constants to them. Outside our DFT code they also relax the atoms, and they correct VASP's stress for its cutoff."}, "notes": ["VASP strained the relaxed crystal, in rev-vdW-DF2."], "structure": {"cell": {"a": 5.771, "b": 8.002, "c": 5.526}, "sites": [["Na", "4c", 0.0599, 0.25, 0.5175], ["Mn", "4a", 0, 0, 0], ["F", "4c", 0.4466, 0.25, 0.3795], ["F", "8d", 0.1966, 0.5635, 0.3082]], "relaxed_in": "rev-vdW-DF2", "starting_structure": "a measured one from the Crystallography Open Database"}, "values": {"bulk_modulus_in_GPa": 63, "shear_modulus_in_GPa": 26, "Young's_modulus_in_GPa": 69}, "notes_on_the_results": {"notes": ["Elastic constants in GPa (atoms relaxed under strains of about 1%, x along a and y in the plane of a and b): C₁₁ = 116, C₁₂ = 42.9, C₁₃ = 52.5, C₂₂ = 98.0, C₂₃ = 38.6, C₃₃ = 91.1, C₄₄ = 20.8, C₅₅ = 28.4, C₆₆ = 26.1.", "A polycrystal, by Hill's mean: bulk modulus 63.1 GPa, shear modulus 26.2 GPa, Young's modulus 69.0 GPa, Poisson's ratio 0.32."]}, "run_times": {"this_calculation": ["The learned potential PET-OMat, finite-difference Hessian to precondition DFT's relaxation, 7 runs (20 atoms): 11 to 12 s each on 4 vCPUs (AMD EPYC), summing to 81 s.", "VASP, rev-vdW-DF2 relaxation in a fixed cell for the elastic constants, 7 runs (20 atoms, 72 k-points, spin-polarised): from 4.7 min (2 steps) to 12 min (4 steps) on 32 vCPUs, summing to 61 min.", "Together these used 33 vCPU-hours."]}}